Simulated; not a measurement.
{"series": "Capture at the levels of V_Ge in rutile GeO₂", "what_changes": "the charge", "about": "These values are gathered from the members' own records, and the series may have further members that aren't given here. A pair of members is compared in the methods that have both. The methods disagree on it if two put it in opposite orders, each by more than any stated margin, and it's otherwise too close to tell if one is within that margin. Signs are counted likewise. A percentage is null where the mean size is within the margin. Agreement between methods doesn't show that they're right.", "quantities": [{"quantity": "the level above the valence band, in eV", "methods_and_checks": ["DFT, in supercells of 120 to 224 sites, with the screened hybrid HSE06, r²SCAN with 1/ε∞ of exact exchange (DD-r²SCAN), the middle-range hybrid HISS and plain r²SCAN. Each has its own band edges and its own curves, along the line between the two charges' minima. A small v is a vacancy. HSE06's levels passed their lab check, missing 55 measured ones, mostly in Si, Ge and GaN, by 0.13 eV on average (10% of the gap), while HISS's and r²SCAN's failed it. HSE06's differences within a host missed by 0.14 eV, nearly their own mean size, its only three in oxides were about 0.4 eV too shallow, and no gate oxide or silicon nitride was checked."], "members": [{"member": "(+1/0)", "HSE06": 0.73, "DD-r²SCAN": 1.04, "HISS": 0.82, "r²SCAN": 0.39}, {"member": "(0/-1)", "HSE06": 2.68, "DD-r²SCAN": 2.96, "HISS": 2.86, "r²SCAN": 2.18}], "agreement": {"margin": 0.03, "all methods": {"on_each_member's_sign": {"agree": 2, "disagree": 0}, "on_each_pair's_order": {"disagree": 0}}, "DD-r²SCAN against HSE06": {"on_each_member's_sign": {"agree": 2, "disagree": 0}, "on_each_pair's_order": {"disagree": 0}, "mean_difference": 0.295, "mean_absolute_difference_as_percent_of_the_mean_size": 17.3, "mean_absolute_difference_in_changes_between_members_as_percent_of_their_mean_size": 1.5}, "HISS against HSE06": {"on_each_member's_sign": {"agree": 2, "disagree": 0}, "on_each_pair's_order": {"disagree": 0}, "mean_difference": 0.135, "mean_absolute_difference_as_percent_of_the_mean_size": 7.9, "mean_absolute_difference_in_changes_between_members_as_percent_of_their_mean_size": 4.6}, "r²SCAN against HSE06": {"on_each_member's_sign": {"agree": 2, "disagree": 0}, "on_each_pair's_order": {"disagree": 0}, "mean_difference": -0.42, "mean_absolute_difference_as_percent_of_the_mean_size": 24.6, "mean_absolute_difference_in_changes_between_members_as_percent_of_their_mean_size": 8.2}}}, {"quantity": "the mean of the two charges' relaxation energies, in eV", "methods_and_checks": ["DFT, in supercells of 120 to 224 sites, with the screened hybrid HSE06, r²SCAN with 1/ε∞ of exact exchange (DD-r²SCAN), the middle-range hybrid HISS and plain r²SCAN. Each has its own band edges and its own curves, along the line between the two charges' minima. A small v is a vacancy. These missed their lab check: 20 in HSE06, mostly in GaN, were too large by 0.17 eV on average (53% of their mean), as an offset and not a factor, though changes within a host were good to 28%."], "members": [{"member": "(+1/0)", "HSE06": 0.95, "DD-r²SCAN": 1.03, "HISS": 1.15, "r²SCAN": 0.75}, {"member": "(0/-1)", "HSE06": 0.89, "DD-r²SCAN": 0.94, "HISS": 0.99, "r²SCAN": 0.79}], "agreement": {"margin": 0.03, "all methods": {"on_each_member's_sign": {"agree": 2, "disagree": 0}, "on_each_pair's_order": {"agree": 0}}, "DD-r²SCAN against HSE06": {"on_each_member's_sign": {"agree": 2, "disagree": 0}, "on_each_pair's_order": {"disagree": 0}, "mean_difference": 0.065, "mean_absolute_difference_as_percent_of_the_mean_size": 7.1, "mean_absolute_difference_in_changes_between_members_as_percent_of_their_mean_size": 50.0}, "HISS against HSE06": {"on_each_member's_sign": {"agree": 2, "disagree": 0}, "on_each_pair's_order": {"disagree": 0}, "mean_difference": 0.15, "mean_absolute_difference_as_percent_of_the_mean_size": 16.3, "mean_absolute_difference_in_changes_between_members_as_percent_of_their_mean_size": 166.7}, "r²SCAN against HSE06": {"on_each_member's_sign": {"agree": 2, "disagree": 0}, "on_each_pair's_order": {"agree": 0}, "mean_difference": -0.15, "mean_absolute_difference_as_percent_of_the_mean_size": 16.3, "mean_absolute_difference_in_changes_between_members_as_percent_of_their_mean_size": 166.7}}}, {"quantity": "the classical barrier to capturing an electron, in eV, where the level is in the gap and the curves give one under 2.5", "methods_and_checks": ["DFT, in supercells of 120 to 224 sites, with the screened hybrid HSE06, r²SCAN with 1/ε∞ of exact exchange (DD-r²SCAN), the middle-range hybrid HISS and plain r²SCAN. Each has its own band edges and its own curves, along the line between the two charges' minima. A small v is a vacancy. These missed their lab check: half of 16 in HSE06 were 0.12 to 2.3 eV where the measured activation energy is under 0.09, so a high one doesn't show that the real capture is slow."], "members": [{"member": "(+1/0)"}, {"member": "(0/-1)", "HSE06": 0.01, "r²SCAN": 0.07}]}, {"quantity": "the classical barrier to capturing a hole, in eV, where the level is in the gap and the curves give one under 2.5", "methods_and_checks": ["DFT, in supercells of 120 to 224 sites, with the screened hybrid HSE06, r²SCAN with 1/ε∞ of exact exchange (DD-r²SCAN), the middle-range hybrid HISS and plain r²SCAN. Each has its own band edges and its own curves, along the line between the two charges' minima. A small v is a vacancy. These missed their lab check: half of 16 in HSE06 were 0.12 to 2.3 eV where the measured activation energy is under 0.09, so a high one doesn't show that the real capture is slow."], "members": [{"member": "(+1/0)", "HSE06": 0.0, "DD-r²SCAN": 0.01, "HISS": 0.01, "r²SCAN": 0.04}, {"member": "(0/-1)"}]}]}